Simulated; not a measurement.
{"formula": "LaAl3O6", "space_group": "C2/c", "property": "Seebeck coefficient against doping and temperature", "of": {"carriers": "holes"}, "method": {"name": "Boltzmann equation at a constant relaxation time, on HSE06's bands with spin–orbit coupling, as our own script fitted them to its levels and r²SCAN's", "program": "The DFT code and BoltzTraP2 26.3.1", "known_error": "In our only tests with gaps over 1 eV in r²SCAN, on three oxides and TiCoSb, whose gaps reach 2.2 eV, it fell short of all 14 measured coefficients, typically by a third."}, "notes": ["BoltzTraP2 interpolated the bands from 262 k-points that symmetry leaves distinct, and misses further points near the edges by about 3 meV.", "Each mass is that of one parabolic band with as many holes and the same conductivity or Seebeck coefficient.", "The values without an axis are for grains of all orientations side by side. In so low a symmetry the axes are the conductivity's principal ones, which are found anew at each doping and temperature.", "While one sign of carrier conducts, the coefficient depends on how the relaxation time changes with energy, and not on its length. The second set of values has scattering in proportion to the density of states, which in doped crystals missed measurements by more, nearly always falling short, and sometimes had the wrong sign.", "Doping only moves the Fermi level in the static crystal's bands, which is crude at 10²¹ per cm³. Phonon drag and polarons are left out, and whether the crystal can be so doped or so heated isn't calculated.", "The remaining notes are on the crystal's structure and ground state.", "The gap in r²SCAN is typically 20 to 30% too narrow, by our tests."], "caution": "Some of these results are doubtful; see the notes after them.", "structure": {"cell": {"a": 10.789, "b": 8.885, "c": 6.231, "beta": 119.05}, "sites": [["La", "4e", 0, 0.1852, 0.25], ["Al", "4e", 0, 0.8083, 0.25], ["Al", "8f", 0.2044, 0.4411, 0.1755], ["O", "8f", 0.103, 0.2842, 0.0215], ["O", "8f", 0.1097, 0.0805, 0.6807], ["O", "8f", 0.1727, 0.4292, 0.4356]], "relaxed_in": "r²SCAN", "starting_structure": "a calculated one from the Alexandria database"}, "values": {"net_doping_per_cm3": [1e+18, 1e+19, 1e+20, 1e+21], "seebeck_coefficient_microvolt_per_K": {"300 K": [636, 438, 248, 91], "600 K": [731, 532, 336, 149], "900 K": [780, 582, 384, 191]}, "seebeck_coefficient_with_scattering_by_density_of_states_microvolt_per_K": {"300 K": [556, 359, 172, 38], "600 K": [661, 463, 267, 87], "900 K": [720, 522, 324, 134]}, "seebeck_coefficient_by_axis_microvolt_per_K": {"best conducting": {"300 K": [641, 444, 254, 92], "600 K": [732, 533, 336, 147], "900 K": [776, 578, 380, 185]}, "second": {"300 K": [636, 439, 249, 87], "600 K": [726, 528, 331, 142], "900 K": [777, 578, 381, 188]}, "third": {"300 K": [603, 405, 215, 95], "600 K": [742, 544, 350, 187], "900 K": [818, 620, 423, 237]}}, "conductivity_over_relaxation_time_1e18_per_ohm_m_s": {"300 K": [0.011, 0.11, 1.0, 8.4], "600 K": [0.0071, 0.071, 0.69, 5.7], "900 K": [0.0047, 0.047, 0.46, 4.0]}, "conductivity_over_relaxation_time_by_axis_1e18_per_ohm_m_s": {"best conducting": {"300 K": [0.018, 0.18, 1.8, 15], "600 K": [0.012, 0.12, 1.2, 10], "900 K": [0.0082, 0.082, 0.8, 7.0]}, "second": {"300 K": [0.011, 0.11, 1.1, 8.5], "600 K": [0.0071, 0.071, 0.69, 5.6], "900 K": [0.0046, 0.046, 0.45, 3.9]}, "third": {"300 K": [0.0031, 0.031, 0.28, 1.6], "600 K": [0.0018, 0.018, 0.17, 1.4], "900 K": [0.0014, 0.013, 0.13, 1.2]}}, "fermi_level_below_the_valence_band_top_eV": {"300 K": [-0.12, -0.06, 0.0, 0.1], "600 K": [-0.32, -0.2, -0.08, 0.06], "900 K": [-0.55, -0.37, -0.19, 0.0]}, "conductivity_mass_in_electron_masses": {"300 K": [2.6, 2.6, 2.7, 3.4], "600 K": [4.0, 4.0, 4.1, 5.0], "900 K": [6.0, 6.0, 6.1, 7.0]}, "seebeck_mass_in_electron_masses": {"300 K": [3.0, 3.0, 3.1, 3.2], "600 K": [3.1, 3.1, 3.1, 3.0], "900 K": [3.1, 3.1, 3.1, 3.0]}, "highest_power_factor_over_relaxation_time_1e10_W_per_m_K2_s": {"300 K": 8.6, "600 K": 13, "900 K": 15}, "doping_at_that_power_factor_per_cm3": {"300 K": 4e+20, "600 K": 7e+20, "900 K": 1e+21}, "seebeck_coefficient_at_that_power_factor_microvolt_per_K": {"300 K": 145, "600 K": 182, "900 K": 191}, "gap_of_these_bands_eV": 5.71}, "ground_state": {"method": "r²SCAN", "program": "dft", "energy_above_hull_meV_per_atom": 103, "magnetic_order": "none"}, "notes_on_the_results": {"notes": ["The bands are r²SCAN's, corrected by a fit to HSE06's own levels at 50 k-points. Near the edges the fit misses a point that is left out of it by about 11 meV, on average.", "The bands have a gap of 5.71 eV, against a gap of 4.67 eV in r²SCAN with spin–orbit coupling. HSE06 places f bands only roughly, so these results would be unreliable if the narrow f bands of La lay near a band edge, which this calculation doesn't tell.", "Within 0.3 eV of their top, the valence bands have maxima at the zone-boundary point k = (1, 0, 0) (one valley), at Γ (one valley, 0.17 eV lower), at the zone-boundary point k = (1, 0, −0.5) (one valley, 0.20 eV lower) and at the zone-boundary point k = (0, 0, 0.5) (one valley, 0.22 eV lower). Here k is in the reciprocal axes of the conventional cell. Valleys with a barrier of under 15 meV between them count as one.", "The highest power factor is sought among the dopings of 10¹⁷ to 10²¹ per cm³ that give the coefficient the carriers' own sign, and leave the Fermi level within 0.5 eV of the gap. At 900 K it is still rising at one of those limits."]}, "run_times": {"this_property": ["r²SCAN+SOC single point with band energies, 6 runs (20 atoms, 36 k-points): from 27 s (bands at 8 k-points) to 2.4 min (bands at 104 k-points) on 16 vCPUs, summing to 7.3 min.", "Gaussian-process model of a hybrid's correction to the bands, 4 runs: 2 to 5 s each on 4 vCPUs, summing to 13 s.", "HSE06+SOC single point with band energies, 3 runs (20 atoms, 18 k-points, light settings): from 9.6 min (bands at 12 k-points) to 15 min (bands at 18 k-points) on 16 vCPUs, summing to 40 min.", "BoltzTraP2, band interpolation and Boltzmann transport (20 atoms, 12 bands, 262 irreducible k-points): 7 s on 4 vCPUs (Intel Xeon).", "BoltzTraP2, band interpolation and search for valleys (20 atoms, 12 bands, 262 irreducible k-points): 3 s on 4 vCPUs (Intel Xeon).", "Together these used 13 vCPU-hours."]}}